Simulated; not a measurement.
{"formula": "KN3", "space_group": "I4/mcm", "property": "large polarons", "method": {"name": "r²SCAN, by Fröhlich's model and Feynman's solution of it, from the band masses, the Born charges and the vibrations at Γ", "program": "dft", "known_error": "In our tests on six simple semiconductors and halides, the electrons' coupling lay within 20% of the value that follows from measurements in five (listed by Devreese, arXiv:cond-mat/0004497) and was half of it in CuCl (whose measured phonon we took from memory), and holes, edges of d or f bands and compounds of Pb, Bi or Po weren't tested."}, "notes": ["Masses are in electron masses, at the polar phonons' energy from each band edge, and α is the Fröhlich coupling. The model leaves out short-range forces, which can trap a carrier whatever its α.", "Here k is in the reciprocal vectors of the cell that is given.", "The remaining notes are on the crystal's structure and ground state.", "r²SCAN makes azides too stable beside N₂. So an azide can seem stable though the real one would release energy by giving off N₂.", "The gap in r²SCAN is typically 20 to 30% too narrow, by our tests."], "caution": "Some of these results are doubtful; see the notes after them.", "values": {"electron_frohlich_coupling": 5.26, "electron_polaron_binding_meV": 177, "electron_polaron_mass_m_e": 5.7, "hole_frohlich_coupling": 6.83, "hole_polaron_binding_meV": null, "hole_polaron_mass_m_e": null, "mean_longitudinal_polar_phonon_meV": 31}, "structure": {"cell": {"a": 6.101, "c": 7.018}, "sites": [["K", "4a", 0, 0, 0.25], ["N", "4d", 0, 0.5, 0], ["N", "8h", 0.1363, 0.6363, 0]], "relaxed_in": "r²SCAN", "starting_structure": "a measured one from the Crystallography Open Database"}, "ground_state": {"method": "r²SCAN", "program": "dft", "energy_above_hull_meV_per_atom": 0, "magnetic_order": "none"}, "notes_on_the_results": {"notes": ["ε∞ is 2.48 and ε₀ is 5.23, and 1/ε∞ − 1/ε₀, as a mean over directions, is 0.214. The longitudinal polar modes that screen most lie at about 26 meV.", "Electrons, at the zone-boundary point k = (0, 0, 1): the conductivity mass is 1.2, and α uses ⟨√m⟩² = 1.2. Summed over the polar modes, α is 5.26, and with a mean phonon of 31 meV the length √(ħ/2mω) is 10.0 Å. The polaron is bound by 177 meV, and its mass is 5.7.", "Holes, at the zone-boundary point k = (0, 0, 1): the conductivity mass is 1.7, and α uses ⟨√m⟩² = 2.0. Summed over the polar modes, α is 6.83, and with a mean phonon of 31 meV the length √(ħ/2mω) is 7.9 Å. The polaron is bound by 241 meV, and its mass is 52. With the band's anisotropy, the coupling is taken to add to the polaron's mass as α = 7.98 would in a round band. By direction and band, the masses run from about 1.2 to 8.8 or more, so one mass stands for them only roughly. The polaron's binding and mass count as no value, since so strongly coupled a carrier may well trap itself and hop, which a large polaron's model doesn't describe."]}, "run_times": {"this_property": ["r²SCAN DFPT Γ-point phonons, permittivity and Born charges with their ground state (8 atoms, 4×4×4 k-mesh, further k-points of its own for the field's response): 38 s on 4 vCPUs (Intel Xeon).", "r²SCAN single point with band energies, 4 runs (8 atoms, 4×4×4 k-mesh): from 3 s (bands at 4 k-points) to 6 s (bands at 20 k-points) on 4 vCPUs, summing to 17 s.", "Together these used 3.7 vCPU-minutes."]}}